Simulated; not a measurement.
{"formula": "PbO", "space_group": "Pnma", "property": "electronic permittivity and Born charges", "method": {"name": "HSE06 perturbation theory, with the ions held, on the structure from r²SCAN+rVV10", "program": "dft", "known_error": "In our tests of HSE06 on 19 crystals without moments, the electronic permittivity was typically 2% from the measured one, and at worst 35% too low."}, "notes": ["The indices and the reflectance, at normal incidence, hold well below the gap and above the vibrations, and the polarisability is by Clausius and Mossotti's relation. A single permittivity is a mean over directions, and the single index and the reflectance follow from the mean electronic permittivity. The principal indices are listed lowest first, and the birefringence is their spread.", "Tensors have x along a and y in the plane of a and b, and a Born tensor is that of the atom at its site's listed position, with a row for each direction of the field.", "The structure's stability wasn't tested in HSE06.", "The values leave out spin–orbit coupling.", "The remaining notes are on the crystal's structure and ground state.", "The gap in r²SCAN+rVV10 is typically 20 to 30% too narrow, by our tests.", "With spin–orbit coupling a gap in r²SCAN+rVV10 is usually too narrow, so it needn't be nearer the real one than the gap without."], "caution": "Some of these results are doubtful; see the notes after them.", "values": {"electronic_permittivity": 6.28, "refractive_index": 2.51, "principal_refractive_indices": [2.391, 2.529, 2.596], "birefringence": 0.206, "reflectance_below_the_gap": 0.185, "electronic_polarisability_Å3_per_formula_unit": 5.72, "electronic_permittivity_tensor": [[5.72, 0, 0], [0, 6.74, 0], [0, 0, 6.39]], "born_charges_e": [{"site": "Pb", "mean": 3.05, "tensor": [[2.54, 0, 0.16], [0, 3.46, 0], [-0.24, 0, 3.15]]}, {"site": "O", "mean": -3.05, "tensor": [[-2.54, 0, 0.43], [0, -3.46, 0], [0.56, 0, -3.15]]}]}, "measured": ["Measured on PbO (litharge, P4/nmm): refractive index 2.65.", "Measured on PbO (phase not stated): refractive index 2.51 (at 590 nm).", "Measured on PbO (massicot, Pbcm): size of the birefringence 0.2 (at 671 nm, greatest minus least index, Li light).", "Measured on PbO (phase not stated): size of the birefringence 0.13."], "structure": {"cell": {"a": 12.053, "b": 3.495, "c": 3.567}, "sites": [["Pb", "4c", 0.1353, 0.25, 0.2416], ["O", "4c", 0.3175, 0.25, 0.1539]], "relaxed_in": "r²SCAN+rVV10", "starting_structure": "a calculated one from the Open Quantum Materials Database"}, "ground_state": {"method": "r²SCAN+rVV10", "program": "dft", "energy_above_hull_meV_per_atom": 35, "magnetic_order": "none"}, "notes_on_the_results": {"notes": ["Those differ slightly, which adds to the error of any difference between the runs, and can by itself fail a check.", "The field's k-mesh was a little too coarse. So HSE06's response is corrected by two thirds of the change that r²SCAN shows from that mesh to a converged one, since HSE06's electronic permittivity changed by about that share in our tests. Uncorrected, the mean electronic permittivity is 6.10.", "Light that passes straight through the layers has indices of 2.529 and 2.596, which differ by 0.068.", "The remaining notes are on the crystal's structure and ground state.", "The crystal lies 35 meV per atom above another structure of this formula, a measured one (COD 9012701) in space group P4/nmm."]}, "run_times": {"this_property": ["HSE06 single point (8 atoms, 32 k-points): 15 s on 16 vCPUs (Intel Xeon).", "HSE06 DFPT permittivity and Born charges with their ground state (8 atoms, 32 k-points): 4.4 min on 16 vCPUs (AMD EPYC).", "r²SCAN DFPT permittivity and Born charges with their ground state (8 atoms, 32 k-points): 74 s on 4 vCPUs (AMD EPYC).", "r²SCAN DFPT permittivity and Born charges with their ground state (8 atoms, 112 k-points, further k-points of its own for the field's response): 29 s on 16 vCPUs (AMD EPYC).", "Together these used 88 vCPU-minutes."]}}